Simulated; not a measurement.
{"material": "amorphous SiO₂/largely crystalline HfO₂ with an oxide layer of 75% Ge and 25% Ti", "family": "dipole layers between amorphous silica and largely crystalline hafnia", "design": {"dopant": "Ge", "codopant": "Ti", "share": 25}, "added_cations_1e14_per_cm2": {"Ge": 5.44, "Ti": 1.81}, "method": "Learned potentials made this structure. NEP89 quenched the two films, and PET-MAD relaxed them, and then, with every mass set to 25 u, melted the middle of the stack at 5000 K, held it at 3200 K for 4.5 ps, cooled it to 1400 K in 9 ps and then to 100 K, and relaxed it. r²SCAN at 500 eV (PAW, Γ point, dipole correction) then relaxed it for up to 12 steps, towards 0.12 eV/Å. Atoms tagged 0 stayed where the potentials put them, and those tagged 2 moved as one body. The undoped stacks' and crystalline oxides' values were calculated beforehand in the DFT code, with the same PAW files. A threshold shift is the vacuum step of a blank, which is the same stack with a layer of HfO₂, less this stack's.", "check_against_measurements": "This method missed its check: for six elements, differences between mean shifts were 0.32 V off, where 0.25 was allowed and predicting no change gives 0.44. That supports a large change's direction, and not its size. The other quantities are unchecked. No measured shift was compared for Ge. Measured with Ti alone, in other stacks: about +0.25 V for 1 nm of its oxide (Maeng et al., Applied Physics Letters 96, 082905, 2010).", "limits": "There is no silicon channel, gate metal or fixed charge, and the layer was put at the interface by hand. The potentials have no explicit long-range electrostatics. PET-MAD's energies favour large dipoles more than r²SCAN's do, so it probably exaggerates differences between layers. The slab's free faces can set its gap. The melt's height is fixed by an assumed volume for each oxide, which the added thickness mostly repeats.", "note": "This is one small glass. Its step scatters from glass to glass by 0.6 to 1.2 V, depending on the layer, so only the mean of many is a prediction. A state's shares are as the DFT code divides it among the atoms, and another division would give other shares.", "zero_of_the_shifts": "The blank only adds HfO₂ to HfO₂, which should shift nothing, yet its vacuum step lies 0.26 ± 0.05 V from that of the stack with no layer, for an unknown cause. So the zero of these shifts is unsure by about that much, and those from the blank were mostly more negative than the measured ones. This layer's mean shift is negative from the blank and positive from the stack with no layer, so the calculation doesn't show which way it moves a threshold.", "threshold_shift_of_all_cells_V": {"mean": -0.03, "standard_error": 0.064, "cells": 124, "mean_from_the_stack_with_no_layer": 0.237}, "r2SCAN": {"vacuum_step_hafnia_less_silica_eV": -1.126, "slab_gap_eV": 3.25, "highest_filled_state_shares": {"O": 0.94, "Si": 0.0, "Hf": 0.05, "Ge": 0.0, "Ti": 0.0}, "lowest_empty_state_shares": {"O": 0.22, "Si": 0.0, "Hf": 0.02, "Ge": 0.02, "Ti": 0.74}, "threshold_shift_V": -0.518, "largest_force_left_eV_per_angstrom": 0.108, "dopants": {"Ge": {"effective_coordination_number": 3.94, "oxygen_bond_angstrom": 1.747, "share_of_its_oxygens_on_Si": 0.4, "share_of_its_oxygens_on_Hf": 0.3}, "Ti": {"effective_coordination_number": 4.01, "oxygen_bond_angstrom": 1.839, "share_of_its_oxygens_on_Si": 0.12, "share_of_its_oxygens_on_Hf": 0.5}}, "Si_O_Si_bridges": 42, "oxygens_on_one_Si": 12, "O_O_bonds": 0}, "structure_from_the_learned_potentials": {"cell_angstrom": [10.5, 10.5, 29.0], "elements": "O Si Si O O Si Si O O Si O O Si O O O O O Si O O O O O O O O O Si O O Si O O O Si Si O O O Si O O O Si O O Si O O Si Si Si O Si O O O O Si O O Si Si Si O Si Si O O O O O O Hf O Hf Hf O O O O Hf Hf O Hf O O O O O O Hf Hf O O Hf Hf O O Hf O O Hf Hf O O O O Hf Hf O O Hf O O Hf O O O O O Hf O O Hf O Hf O Hf O O O O Hf O O O Hf O O O O Hf O O O O O O O Ge O O O O O O Ge O Ti Ti Ge Ge Ge O Ge O", "tags": "011101000001011010001111010101010000000011110111101000111001010111011001112211222121221112221211221122122221111211211122121212111222221211221121111111111111111111111111", "positions_angstrom": [[0.079, 10.281, 7.642], [8.482, 3.493, 11.603], [6.988, 5.853, 10.724], [1.082, 3.418, 9.74], [1.404, 2.57, 7.438], [6.762, 3.371, 9.088], [5.028, 10.358, 7.006], [2.867, 2.865, 5.328], [10.083, 4.404, 7.662], [9.795, 4.608, 6.05], [2.537, 8.238, 8.41], [7.942, 2.938, 10.142], [1.362, 2.436, 5.817], [8.344, 8.545, 12.188], [4.224, 0.736, 10.789], [9.0, 10.304, 5.483], [8.172, 5.083, 11.527], [5.268, 10.115, 8.585], [1.043, 3.939, 8.238], [8.203, 4.44, 5.699], [8.738, 9.384, 9.587], [7.558, 7.211, 10.09], [1.547, 1.462, 11.456], [1.101, 8.71, 10.335], [4.459, 1.349, 6.703], [1.208, 5.918, 15.653], [0.972, 0.906, 5.426], [3.826, 8.815, 10.531], [0.024, 10.211, 6.004], [9.84, 8.966, 17.732], [4.045, 9.175, 6.473], [5.18, 1.994, 11.093], [6.815, 3.069, 7.482], [0.403, 8.743, 5.483], [2.076, 5.134, 7.843], [9.358, 0.05, 8.694], [3.682, 5.298, 8.065], [0.218, 3.483, 5.29], [10.279, 6.094, 5.6], [7.656, 1.917, 5.363], [2.484, 5.79, 10.797], [2.184, 9.623, 12.539], [5.803, 6.256, 11.786], [4.747, 3.354, 11.845], [0.621, 7.326, 6.223], [3.694, 5.487, 9.715], [7.932, 3.012, 13.064], [4.917, 9.907, 10.147], [6.334, 9.454, 10.774], [2.228, 7.192, 6.013], [1.221, 0.433, 12.67], [4.264, 2.882, 6.174], [7.805, 0.562, 6.228], [8.265, 0.832, 7.773], [10.456, 4.938, 16.084], [5.544, 2.451, 9.592], [6.498, 4.947, 9.452], [6.435, 10.212, 6.224], [4.238, 3.925, 7.431], [2.433, 8.615, 11.316], [4.31, 6.599, 7.312], [1.185, 6.225, 9.907], [3.308, 7.849, 7.022], [0.398, 2.206, 10.579], [1.167, 7.651, 9.083], [10.052, 1.154, 9.695], [7.058, 3.302, 5.911], [7.748, 8.698, 10.677], [2.652, 7.074, 11.796], [5.545, 3.432, 5.294], [0.199, 7.421, 7.808], [10.007, 3.028, 11.648], [10.152, 7.189, 20.009], [4.727, 5.401, 18.155], [4.221, 3.695, 22.184], [0.339, 3.697, 23.659], [3.047, 10.494, 18.161], [3.672, 7.235, 18.331], [5.636, 5.45, 21.702], [3.107, 5.444, 21.896], [2.781, 0.193, 23.707], [4.504, 9.054, 17.552], [6.884, 1.944, 23.285], [0.437, 5.378, 19.545], [8.358, 5.445, 21.897], [6.885, 8.943, 23.285], [3.984, 5.561, 13.746], [9.49, 0.081, 19.849], [7.262, 1.619, 18.502], [8.03, 7.193, 23.709], [5.59, 3.698, 23.657], [5.634, 1.947, 21.699], [1.151, 1.645, 15.968], [1.636, 8.942, 23.286], [0.37, 3.433, 15.662], [9.696, 3.75, 20.078], [1.635, 5.443, 23.287], [4.222, 7.195, 22.186], [2.17, 5.823, 18.531], [9.85, 8.69, 14.662], [1.635, 1.944, 23.285], [0.34, 0.197, 23.658], [6.86, 3.598, 19.921], [9.472, 3.694, 22.185], [9.472, 7.196, 22.185], [0.339, 7.199, 23.661], [0.385, 1.948, 21.701], [6.858, 6.935, 16.566], [6.59, 5.29, 14.338], [5.922, 8.567, 16.171], [6.007, 5.45, 19.676], [3.108, 8.944, 21.897], [5.632, 8.039, 14.192], [8.282, 3.697, 18.488], [8.031, 0.193, 23.707], [1.557, 0.258, 19.61], [8.623, 0.342, 17.889], [4.386, 3.673, 20.076], [2.78, 7.191, 23.709], [3.107, 1.946, 21.896], [9.818, 0.584, 16.129], [8.357, 8.945, 21.897], [3.228, 3.933, 18.434], [2.781, 3.694, 23.71], [1.698, 3.716, 19.799], [9.471, 0.195, 22.184], [2.21, 8.58, 18.761], [5.596, 2.014, 19.524], [4.288, 0.466, 19.732], [4.22, 0.195, 22.184], [5.589, 0.199, 23.658], [0.386, 5.449, 21.702], [8.357, 1.946, 21.895], [5.589, 7.198, 23.66], [0.39, 9.024, 19.569], [0.386, 8.948, 21.701], [7.806, 0.161, 14.063], [4.643, 7.116, 20.043], [6.886, 5.443, 23.286], [5.636, 8.948, 21.702], [10.142, 4.904, 17.705], [4.728, 2.545, 17.738], [8.031, 3.693, 23.709], [0.602, 2.042, 19.555], [3.305, 2.918, 14.199], [10.162, 0.025, 12.435], [2.279, 4.553, 11.838], [9.178, 5.625, 15.364], [9.748, 2.127, 18.076], [1.337, 1.05, 14.126], [6.301, 1.292, 12.017], [9.03, 9.624, 13.375], [3.409, 1.022, 16.118], [7.76, 5.657, 18.902], [5.896, 1.984, 14.865], [7.254, 9.822, 16.816], [2.015, 2.046, 17.911], [1.582, 9.975, 16.517], [7.494, 5.471, 15.837], [7.395, 3.989, 16.708], [2.986, 5.672, 15.453], [4.384, 2.441, 15.792], [10.479, 9.412, 16.135], [3.529, 3.974, 12.89], [6.999, 1.636, 13.57], [3.327, 4.138, 16.342], [5.61, 6.455, 13.507], [3.83, 6.99, 16.201]]}, "structure_after_r2SCAN": {"cell_angstrom": [10.5, 10.5, 29.0], "elements": "O Si Si O O Si Si O O Si O O Si O O O O O Si O O O O O O O O O Si O O Si O O O Si Si O O O Si O O O Si O O Si O O Si Si Si O Si O O O O Si O O Si Si Si O Si Si O O O O O O Hf O Hf Hf O O O O Hf Hf O Hf O O O O O O Hf Hf O O Hf Hf O O Hf O O Hf Hf O O O O Hf Hf O O Hf O O Hf O O O O O Hf O O Hf O Hf O Hf O O O O Hf O O O Hf O O O O Hf O O O O O O O Ge O O O O O O Ge O Ti Ti Ge Ge Ge O Ge O", "tags": "011101000001011010001111010101010000000011110111101000111001010111011001112211222121221112221211221122122221111211211122121212111222221211221121111111111111111111111111", "positions_angstrom": [[0.079, 10.281, 7.642], [8.472, 3.498, 11.592], [6.971, 5.845, 10.681], [1.07, 3.418, 9.734], [1.404, 2.57, 7.438], [6.758, 3.356, 9.081], [5.028, 10.358, 7.006], [2.867, 2.865, 5.328], [10.083, 4.404, 7.662], [9.795, 4.608, 6.05], [2.537, 8.238, 8.41], [7.942, 2.938, 10.13], [1.362, 2.436, 5.817], [8.362, 8.493, 12.133], [4.214, 0.715, 10.778], [9.0, 10.304, 5.483], [8.148, 5.085, 11.503], [5.268, 10.115, 8.585], [1.043, 3.939, 8.238], [8.203, 4.44, 5.699], [8.742, 9.368, 9.562], [7.544, 7.193, 10.028], [1.548, 1.462, 11.428], [1.112, 8.708, 10.334], [4.459, 1.349, 6.703], [1.17, 5.937, 15.565], [0.972, 0.906, 5.426], [3.84, 8.784, 10.523], [0.024, 10.211, 6.004], [9.816, 8.959, 17.637], [4.045, 9.175, 6.473], [5.173, 1.975, 11.054], [6.815, 3.069, 7.482], [0.403, 8.743, 5.483], [2.076, 5.134, 7.843], [9.358, 0.05, 8.694], [3.682, 5.298, 8.065], [0.218, 3.483, 5.29], [10.279, 6.094, 5.6], [7.656, 1.917, 5.363], [2.47, 5.789, 10.791], [2.213, 9.629, 12.523], [5.773, 6.262, 11.714], [4.744, 3.362, 11.761], [0.621, 7.326, 6.223], [3.684, 5.488, 9.712], [7.919, 3.003, 13.044], [4.922, 9.888, 10.144], [6.344, 9.44, 10.762], [2.228, 7.192, 6.013], [1.228, 0.422, 12.635], [4.264, 2.882, 6.174], [7.805, 0.562, 6.228], [8.265, 0.832, 7.773], [10.422, 4.952, 15.974], [5.554, 2.408, 9.554], [6.472, 4.927, 9.426], [6.435, 10.212, 6.224], [4.238, 3.925, 7.431], [2.446, 8.605, 11.311], [4.31, 6.599, 7.312], [1.173, 6.226, 9.903], [3.308, 7.849, 7.022], [0.388, 2.208, 10.574], [1.169, 7.651, 9.082], [10.038, 1.156, 9.696], [7.058, 3.302, 5.911], [7.746, 8.668, 10.635], [2.645, 7.064, 11.799], [5.545, 3.432, 5.294], [0.199, 7.421, 7.808], [10.0, 3.034, 11.64], [10.133, 7.186, 19.904], [4.701, 5.388, 18.05], [4.204, 3.69, 22.074], [0.322, 3.693, 23.548], [3.032, 10.483, 18.072], [3.642, 7.233, 18.232], [5.619, 5.445, 21.591], [3.089, 5.44, 21.786], [2.764, 0.189, 23.596], [4.477, 9.043, 17.455], [6.867, 1.939, 23.174], [0.406, 5.377, 19.434], [8.341, 5.441, 21.786], [6.868, 8.939, 23.174], [3.98, 5.527, 13.684], [9.476, 0.086, 19.744], [7.244, 1.606, 18.41], [8.013, 7.189, 23.598], [5.572, 3.693, 23.546], [5.616, 1.943, 21.588], [1.085, 1.663, 15.911], [1.618, 8.938, 23.176], [0.333, 3.451, 15.54], [9.669, 3.738, 19.958], [1.618, 5.439, 23.176], [4.205, 7.191, 22.075], [2.14, 5.825, 18.436], [9.868, 8.662, 14.58], [1.618, 1.94, 23.174], [0.322, 0.193, 23.547], [6.827, 3.606, 19.792], [9.455, 3.69, 22.074], [9.454, 7.192, 22.074], [0.322, 7.195, 23.55], [0.367, 1.944, 21.59], [6.809, 6.935, 16.46], [6.577, 5.285, 14.236], [5.892, 8.575, 16.066], [5.99, 5.462, 19.562], [3.09, 8.939, 21.786], [5.586, 8.04, 14.097], [8.258, 3.686, 18.374], [8.014, 0.189, 23.597], [1.534, 0.256, 19.505], [8.596, 0.332, 17.785], [4.35, 3.659, 19.971], [2.763, 7.187, 23.598], [3.09, 1.942, 21.785], [9.772, 0.566, 16.008], [8.34, 8.941, 21.786], [3.198, 3.934, 18.334], [2.764, 3.689, 23.6], [1.667, 3.715, 19.693], [9.454, 0.191, 22.073], [2.188, 8.573, 18.676], [5.572, 2.014, 19.423], [4.277, 0.455, 19.634], [4.203, 0.191, 22.073], [5.572, 0.194, 23.547], [0.369, 5.445, 21.592], [8.34, 1.941, 21.784], [5.571, 7.194, 23.549], [0.368, 9.02, 19.469], [0.368, 8.944, 21.59], [7.805, 0.12, 13.969], [4.622, 7.116, 19.932], [6.869, 5.439, 23.176], [5.619, 8.943, 21.591], [10.112, 4.899, 17.595], [4.7, 2.539, 17.65], [8.014, 3.689, 23.598], [0.576, 2.037, 19.448], [3.324, 2.85, 14.098], [10.182, -0.013, 12.368], [2.253, 4.543, 11.816], [9.14, 5.635, 15.26], [9.74, 2.112, 17.94], [1.312, 1.051, 14.083], [6.299, 1.294, 11.979], [9.043, 9.591, 13.301], [3.394, 0.999, 16.041], [7.748, 5.652, 18.784], [5.907, 1.917, 14.838], [7.232, 9.808, 16.71], [1.989, 2.047, 17.817], [1.552, 9.983, 16.453], [7.464, 5.472, 15.742], [7.367, 3.978, 16.597], [2.948, 5.666, 15.363], [4.366, 2.407, 15.716], [10.462, 9.406, 16.048], [3.527, 3.947, 12.825], [7.001, 1.612, 13.532], [3.272, 4.11, 16.231], [5.583, 6.451, 13.432], [3.798, 6.973, 16.112]]}, "run_times": ["melt and quench of 2 cells with the learned potential PET-MAD, 64 runs (168 atoms): 2,478 to 6,967 s each on 4 vCPUs (AMD EPYC, Intel Xeon).", "r²SCAN relaxation, 127 runs (168 atoms): 91 to 1,007 s each on 16 vCPUs (AMD EPYC, Intel Xeon).", "HSE06 single point, 4 runs (168 atoms): 656 to 1,028 s each on 16 vCPUs (AMD EPYC, Intel Xeon)."]}